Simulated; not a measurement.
{"material": "amorphous SiO₂/largely crystalline HfO₂ with an oxide layer of 75% Ti and 25% Mo", "family": "dipole layers between amorphous silica and largely crystalline hafnia", "design": {"dopant": "Ti", "codopant": "Mo", "share": 25}, "added_cations_1e14_per_cm2": {"Mo": 1.81, "Ti": 5.44}, "method": "Learned potentials made this structure. NEP89 quenched the two films, and PET-MAD relaxed them, and then, with every mass set to 25 u, melted the middle of the stack at 5000 K, held it at 3200 K for 4.5 ps, cooled it to 1400 K in 9 ps and then to 100 K, and relaxed it. r²SCAN at 500 eV (PAW, Γ point, dipole correction) then relaxed it for up to 12 steps, towards 0.12 eV/Å. Atoms tagged 0 stayed where the potentials put them, and those tagged 2 moved as one body. The undoped stacks' and crystalline oxides' values were calculated beforehand in the DFT code, with the same PAW files. A threshold shift is the vacuum step of a blank, which is the same stack with a layer of HfO₂, less this stack's.", "check_against_measurements": "This method missed its check: for six elements, differences between mean shifts were 0.32 V off, where 0.25 was allowed and predicting no change gives 0.44. That supports a large change's direction, and not its size. The other quantities are unchecked. No measured shift was compared for Mo. Measured with Ti alone, in other stacks: about +0.25 V for 1 nm of its oxide (Maeng et al., Applied Physics Letters 96, 082905, 2010).", "limits": "There is no silicon channel, gate metal or fixed charge, and the layer was put at the interface by hand. The potentials have no explicit long-range electrostatics. PET-MAD's energies favour large dipoles more than r²SCAN's do, so it probably exaggerates differences between layers. The slab's free faces can set its gap. The melt's height is fixed by an assumed volume for each oxide, which the added thickness mostly repeats.", "note": "This is one small glass. Its step scatters from glass to glass by 0.6 to 1.2 V, depending on the layer, so only the mean of many is a prediction. A state's shares are as the DFT code divides it among the atoms, and another division would give other shares.", "zero_of_the_shifts": "The blank only adds HfO₂ to HfO₂, which should shift nothing, yet its vacuum step lies 0.26 ± 0.05 V from that of the stack with no layer, for an unknown cause. So the zero of these shifts is unsure by about that much, and those from the blank were mostly more negative than the measured ones. This layer's mean shift is negative from the blank and positive from the stack with no layer, so the calculation doesn't show which way it moves a threshold.", "threshold_shift_of_all_cells_V": {"mean": -0.128, "standard_error": 0.061, "cells": 125, "mean_from_the_stack_with_no_layer": 0.131}, "r2SCAN": {"vacuum_step_hafnia_less_silica_eV": -1.564, "slab_gap_eV": 2.395, "highest_filled_state_shares": {"O": 0.95, "Si": 0.0, "Hf": 0.03, "Ti": 0.02, "Mo": 0.0}, "lowest_empty_state_shares": {"O": 0.35, "Si": 0.01, "Hf": 0.02, "Ti": 0.05, "Mo": 0.57}, "threshold_shift_V": -0.277, "largest_force_left_eV_per_angstrom": 0.119, "dopants": {"Mo": {"effective_coordination_number": 4.31, "oxygen_bond_angstrom": 1.795, "share_of_its_oxygens_on_Si": 0.11, "share_of_its_oxygens_on_Hf": 0.56}, "Ti": {"effective_coordination_number": 4.46, "oxygen_bond_angstrom": 1.865, "share_of_its_oxygens_on_Si": 0.32, "share_of_its_oxygens_on_Hf": 0.52}}, "Si_O_Si_bridges": 42, "oxygens_on_one_Si": 12, "O_O_bonds": 0}, "structure_from_the_learned_potentials": {"cell_angstrom": [10.5, 10.5, 30.0], "elements": "O Si O Si O O Si Si O Si O Si O O O O Si O O O O Si Si O O O Si O O O O O Si O O O O Si O O O O Si O O Si Si Si O O O Si O O Si O O O O O O Si Si O O O O O Si Si Si Si O Hf O O Hf O O O Hf Hf O O O Hf O Hf O Hf O O Hf O O O O Hf O O O O O Hf Hf O O Hf Hf O O Hf Hf O Hf O O Hf O O O O O O O O Hf O Hf O Hf O O O O O O Hf O O O Hf Hf Hf O O O O Ti Mo O O O O Ti O O Mo O O O Ti O Ti O Ti O O O Ti", "tags": "00111000011111000101011110011001010101110110101111110011011000000000001111222222211212111121222212111111212122222222212111122221112212121111211111111111111111111111111111", "positions_angstrom": [[10.264, 2.8, 5.675], [2.263, 7.018, 7.219], [3.52, 5.518, 13.13], [8.93, 1.148, 10.966], [3.92, 7.013, 11.011], [3.798, 2.827, 8.464], [10.419, 5.594, 7.715], [8.931, 3.667, 6.184], [3.517, 6.931, 6.216], [7.391, 6.555, 14.37], [5.428, 1.888, 10.166], [4.017, 2.712, 10.09], [7.916, 4.125, 11.865], [5.436, 10.004, 11.146], [2.628, 7.058, 8.8], [5.298, 7.05, 8.04], [6.586, 6.3, 8.632], [4.169, 9.183, 13.682], [7.691, 7.498, 8.697], [8.918, 6.369, 10.797], [1.378, 5.684, 7.036], [2.566, 9.371, 13.819], [2.451, 6.288, 14.093], [9.193, 2.511, 10.155], [2.101, 10.478, 12.689], [4.754, 1.205, 6.523], [3.985, 2.627, 6.86], [10.378, 0.378, 10.976], [2.146, 10.097, 15.215], [5.816, 10.239, 8.494], [1.142, 0.468, 6.305], [7.609, 8.134, 14.605], [9.658, 3.0, 8.745], [3.06, 6.275, 15.619], [2.437, 2.69, 6.312], [9.611, 4.642, 18.89], [10.167, 6.987, 8.491], [7.6, 5.636, 11.41], [4.11, 4.196, 10.802], [7.7, 0.423, 10.2], [7.506, 3.908, 5.398], [1.523, 8.538, 10.783], [6.093, 0.391, 9.965], [3.308, 9.922, 7.615], [8.724, 5.918, 15.086], [5.055, 7.336, 6.453], [0.417, 9.577, 10.15], [9.046, 7.4, 9.562], [6.522, 5.709, 10.17], [8.463, 1.626, 12.428], [9.495, 8.824, 10.082], [3.452, 5.496, 11.507], [1.452, 8.335, 6.711], [1.031, 9.946, 8.712], [2.408, 7.247, 10.368], [2.821, 1.967, 10.962], [5.306, 8.948, 6.229], [1.889, 5.804, 11.012], [7.169, 6.402, 12.763], [5.923, 6.235, 5.587], [10.247, 4.506, 8.897], [1.723, 9.815, 7.29], [6.281, 4.722, 6.159], [6.855, 5.044, 7.648], [4.933, 3.802, 6.231], [8.547, 2.899, 7.567], [9.44, 5.187, 6.494], [0.447, 2.175, 8.16], [0.943, 2.064, 6.59], [4.836, 10.209, 7.188], [2.657, 1.53, 12.558], [8.174, 3.081, 13.084], [9.108, 0.263, 15.242], [9.557, 0.318, 17.162], [0.638, 6.375, 24.539], [0.633, 8.816, 24.601], [9.388, 2.429, 24.178], [2.384, 6.424, 22.58], [4.134, 6.374, 24.537], [2.385, 1.176, 22.596], [2.384, 7.67, 24.169], [4.231, 4.024, 18.728], [6.976, 3.164, 14.141], [9.384, 9.149, 22.787], [0.684, 6.804, 16.689], [5.887, 2.428, 24.178], [4.138, 0.582, 20.908], [6.045, 1.158, 20.522], [8.91, 7.061, 18.323], [2.541, 6.466, 20.492], [5.882, 6.428, 22.58], [2.152, 10.381, 19.025], [0.637, 5.011, 23.062], [2.385, 3.894, 22.781], [7.636, 8.817, 24.602], [0.635, 3.573, 24.597], [7.608, 10.48, 21.016], [9.385, 7.672, 24.171], [5.682, 2.661, 19.195], [5.629, 9.72, 16.012], [7.709, 7.748, 20.512], [2.955, 5.665, 18.39], [5.926, 5.193, 19.032], [9.465, 6.374, 20.398], [4.135, 10.263, 23.078], [0.661, 10.489, 20.976], [9.388, 6.424, 22.584], [0.489, 3.074, 18.377], [7.636, 10.264, 23.081], [5.887, 3.899, 22.783], [7.636, 1.131, 24.555], [2.386, 2.426, 24.179], [0.635, 10.263, 23.079], [9.389, 3.894, 22.779], [7.638, 5.011, 23.06], [0.638, 1.129, 24.555], [4.133, 8.815, 24.599], [6.273, 3.991, 15.811], [4.136, 1.129, 24.554], [0.432, 2.38, 20.295], [3.986, 5.025, 20.804], [6.157, 5.834, 15.125], [6.499, 1.786, 16.556], [5.886, 9.153, 22.791], [7.639, 3.574, 24.593], [5.886, 1.18, 22.596], [5.884, 7.671, 24.169], [9.204, 1.983, 18.388], [9.3, 1.108, 20.472], [2.011, 7.822, 13.719], [4.135, 5.01, 23.062], [2.384, 9.149, 22.788], [7.731, 5.19, 20.84], [9.386, 1.175, 22.598], [6.087, 10.444, 18.853], [7.633, 6.376, 24.533], [2.544, 2.849, 19.063], [2.278, 1.274, 20.446], [0.721, 5.403, 20.92], [1.73, 7.634, 18.967], [4.134, 3.572, 24.595], [9.409, 5.611, 16.896], [7.526, 3.921, 19.225], [5.866, 6.74, 20.373], [0.103, 7.992, 20.669], [7.766, 2.459, 20.589], [4.198, 1.464, 13.099], [0.527, 9.44, 17.382], [7.561, 9.808, 15.163], [2.359, 7.005, 17.208], [3.092, 8.574, 17.058], [6.707, 0.137, 13.777], [3.809, 0.926, 17.233], [7.739, 4.324, 17.146], [0.637, 9.188, 19.443], [4.129, 7.654, 20.614], [4.585, 3.86, 16.817], [5.52, 0.476, 17.198], [0.922, 1.482, 17.069], [9.386, 9.974, 19.174], [1.775, 2.538, 13.514], [7.672, 8.482, 18.755], [6.123, 7.77, 18.571], [2.068, 10.466, 16.99], [9.578, 3.424, 13.876], [5.198, 10.443, 12.901], [7.893, 9.619, 17.123], [1.144, 5.318, 14.113], [0.286, 4.056, 16.472], [0.68, 3.646, 14.536]]}, "structure_after_r2SCAN": {"cell_angstrom": [10.5, 10.5, 30.0], "elements": "O Si O Si O O Si Si O Si O Si O O O O Si O O O O Si Si O O O Si O O O O O Si O O O O Si O O O O Si O O Si Si Si O O O Si O O Si O O O O O O Si Si O O O O O Si Si Si Si O Hf O O Hf O O O Hf Hf O O O Hf O Hf O Hf O O Hf O O O O Hf O O O O O Hf Hf O O Hf Hf O O Hf Hf O Hf O O Hf O O O O O O O O Hf O Hf O Hf O O O O O O Hf O O O Hf Hf Hf O O O O Ti Mo O O O O Ti O O Mo O O O Ti O Ti O Ti O O O Ti", "tags": "00111000011111000101011110011001010101110110101111110011011000000000001111222222211212111121222212111111212122222222212111122221112212121111211111111111111111111111111111", "positions_angstrom": [[10.264, 2.8, 5.675], [2.263, 7.018, 7.219], [3.631, 5.433, 13.07], [8.976, 1.098, 10.926], [3.969, 6.996, 10.983], [3.798, 2.827, 8.464], [10.419, 5.594, 7.715], [8.931, 3.667, 6.184], [3.517, 6.931, 6.216], [7.465, 6.444, 14.34], [5.501, 1.886, 10.134], [4.081, 2.69, 10.068], [7.901, 4.039, 11.771], [5.506, 9.994, 11.126], [2.628, 7.058, 8.8], [5.298, 7.05, 8.04], [6.586, 6.3, 8.632], [4.265, 9.088, 13.655], [7.691, 7.498, 8.697], [8.904, 6.324, 10.774], [1.378, 5.684, 7.036], [2.659, 9.26, 13.742], [2.558, 6.185, 14.032], [9.237, 2.481, 10.155], [2.223, 10.384, 12.614], [4.754, 1.205, 6.523], [3.985, 2.627, 6.86], [10.425, 0.341, 10.975], [2.194, 9.97, 15.126], [5.816, 10.239, 8.494], [1.142, 0.468, 6.305], [7.718, 8.032, 14.497], [9.658, 3.0, 8.745], [3.196, 6.157, 15.537], [2.437, 2.69, 6.312], [9.727, 4.428, 18.8], [10.167, 6.987, 8.491], [7.599, 5.567, 11.37], [4.182, 4.173, 10.753], [7.756, 0.394, 10.126], [7.506, 3.908, 5.398], [1.562, 8.506, 10.781], [6.144, 0.386, 9.943], [3.308, 9.922, 7.615], [8.809, 5.81, 15.036], [5.055, 7.336, 6.453], [0.45, 9.537, 10.151], [9.047, 7.381, 9.564], [6.506, 5.692, 10.156], [8.483, 1.547, 12.385], [9.528, 8.778, 10.126], [3.526, 5.466, 11.455], [1.452, 8.335, 6.711], [1.031, 9.946, 8.712], [2.446, 7.218, 10.367], [2.918, 1.92, 10.954], [5.306, 8.948, 6.229], [1.952, 5.764, 11.0], [7.171, 6.271, 12.753], [5.923, 6.235, 5.587], [10.247, 4.506, 8.897], [1.723, 9.815, 7.29], [6.281, 4.722, 6.159], [6.855, 5.044, 7.648], [4.933, 3.802, 6.231], [8.547, 2.899, 7.567], [9.44, 5.187, 6.494], [0.447, 2.175, 8.16], [0.943, 2.064, 6.59], [4.836, 10.209, 7.188], [2.753, 1.45, 12.531], [8.216, 3.019, 12.994], [9.179, 0.156, 15.195], [9.653, 0.127, 17.101], [0.748, 6.116, 24.441], [0.743, 8.558, 24.502], [9.498, 2.17, 24.08], [2.494, 6.165, 22.482], [4.244, 6.115, 24.439], [2.495, 0.918, 22.498], [2.494, 7.411, 24.071], [4.335, 3.786, 18.64], [7.044, 3.08, 14.074], [9.494, 8.89, 22.689], [0.815, 6.573, 16.651], [5.997, 2.17, 24.08], [4.236, 0.33, 20.817], [6.138, 0.898, 20.423], [9.043, 6.847, 18.251], [2.674, 6.236, 20.402], [5.992, 6.169, 22.481], [2.261, 10.143, 18.939], [0.747, 4.753, 22.964], [2.495, 3.636, 22.683], [7.746, 8.558, 24.504], [0.746, 3.315, 24.499], [7.704, 10.223, 20.914], [9.495, 7.414, 24.072], [5.767, 2.396, 19.093], [5.724, 9.556, 15.968], [7.806, 7.507, 20.423], [3.116, 5.469, 18.302], [6.053, 4.923, 18.945], [9.582, 6.125, 20.301], [4.245, 10.005, 22.98], [0.776, 10.245, 20.887], [9.498, 6.166, 22.485], [0.591, 2.858, 18.306], [7.746, 10.006, 22.982], [5.997, 3.641, 22.685], [7.747, 0.873, 24.457], [2.496, 2.168, 24.08], [0.745, 10.005, 22.981], [9.499, 3.636, 22.681], [7.749, 4.752, 22.962], [0.749, 0.871, 24.457], [4.243, 8.556, 24.5], [6.355, 3.865, 15.75], [4.247, 0.87, 24.456], [0.529, 2.127, 20.202], [4.11, 4.783, 20.718], [6.258, 5.743, 15.158], [6.599, 1.62, 16.475], [5.996, 8.894, 22.693], [7.749, 3.315, 24.495], [5.996, 0.922, 22.498], [5.995, 7.412, 24.071], [9.266, 1.798, 18.323], [9.393, 0.872, 20.391], [2.111, 7.711, 13.638], [4.245, 4.752, 22.964], [2.494, 8.891, 22.689], [7.854, 4.936, 20.742], [9.496, 0.917, 22.499], [6.175, 10.205, 18.746], [7.744, 6.118, 24.435], [2.643, 2.638, 19.003], [2.382, 1.031, 20.35], [0.845, 5.169, 20.809], [1.871, 7.427, 18.907], [4.245, 3.313, 24.496], [9.516, 5.407, 16.813], [7.649, 3.653, 19.126], [5.99, 6.472, 20.282], [0.188, 7.766, 20.577], [7.849, 2.209, 20.515], [4.274, 1.404, 13.125], [0.611, 9.232, 17.292], [7.642, 9.684, 15.113], [2.49, 6.818, 17.143], [3.176, 8.416, 16.976], [6.783, 0.072, 13.771], [3.881, 0.769, 17.144], [7.849, 4.129, 17.058], [0.739, 8.957, 19.353], [4.27, 7.406, 20.532], [4.664, 3.662, 16.729], [5.596, 0.332, 17.126], [1.01, 1.264, 17.042], [9.495, 9.768, 19.094], [1.831, 2.431, 13.468], [7.769, 8.249, 18.673], [6.24, 7.502, 18.466], [2.165, 10.251, 16.914], [9.638, 3.412, 13.726], [5.272, 10.382, 12.891], [8.02, 9.387, 17.047], [1.246, 5.223, 14.07], [0.364, 3.837, 16.374], [0.731, 3.552, 14.441]]}, "run_times": ["melt and quench of 2 cells with the learned potential PET-MAD, 64 runs (170 atoms): 2,052 to 5,872 s each on 4 vCPUs (AMD EPYC, Intel Xeon).", "r²SCAN relaxation, 127 runs (170 atoms): 117 to 719 s each on 16 vCPUs (AMD EPYC, Intel Xeon).", "HSE06 single point, 4 runs (170 atoms): 478 to 1,026 s each on 16 vCPUs (AMD EPYC, Intel Xeon)."]}